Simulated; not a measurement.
{"material": "Mo₀.₇₅W₀.₂₅Te₂ on MoSeS", "family": "stacked monolayers of transition-metal dichalcogenides", "design": {"first": "MoSeS", "second": "Mo0.75W0.25Te2"}, "what": "The band offsets of one monolayer on another. The barrier for an electron is the second sheet's conduction edge less the first's, and for a hole the first's valence edge less the second's. Where a sheet's two faces are of different elements, the one named last faces the other sheet. A polar sheet's free structure may be given either way up. No sheet's stability was tested. Structures are Cartesian, in Å.", "method": "Each free sheet is relaxed in r²SCAN+rVV10 within its structure type, after a rough relaxation in PBEsol. Its band edges against the vacuum are HSE06's, with r²SCAN's shift by spin–orbit coupling. A slightly strained common cell, relaxed in r²SCAN+rVV10, adds the dipole that joining makes. It stands for a twisted or incommensurate stack, on which the spacing and binding depend. The sheets' mixing of states and screening of each other are left out, as are excitons, and an alloy is one ordered cell. All is in VASP, without spin polarisation.", "check_against_measurements": {"summary": "Five measured barriers for electrons, all between dichalcogenides of Mo, W or Pt, were missed by 0.07 eV on average, and the difference between two that share a sheet by 0.13 eV, against 0.29 for predicting no change. Three are differences of excitons' energies that neglect their binding, so are probably too small (Baranowski 2017, Catanzaro 2023, Zhao 2024), one is converted from a valence offset (Li 2021, with Goryca 2019's gaps), and the only one from tunnelling spectra was missed by 0.26 eV (Zhang 2025). No polar sheet, no sheet of Zr, Hf or Pd, and no gap or binding energy was checked.", "properties": {"barrier for electrons": {"bar": "missed, with only five measured junctions and four independent changes, where it asks for six of each (their error in a change was 0.13 eV, against 0.29 for predicting none)", "least_change_taken_as_resolved": "0.3 eV"}}, "failed": {"barrier for holes": "an error in a change of 1.12 eV, against a bar of 0.35 and 1.07 for predicting no change, mostly through three doubtful measurements among nine"}}, "warnings": ["The telluride alloy is in its prismatic form. Grown crystals with over about 8% of W are distorted semimetals instead (Rhodes et al., arXiv:1610.02480)."], "first": {"name": "MoSeS", "formula": "MoSeS", "structure_type": "trigonal prisms, like MoS₂", "edges_against_the_facing_vacuum_eV": {"r2SCAN": {"valence": -6.197, "conduction": -4.538}, "HSE06": {"valence": -6.444, "conduction": -4.41}, "HSE06_with_spin_orbit_shift": {"valence": -6.354, "conduction": -4.416}}, "edges_in_this_cell's_zone": ["K", "K"], "gap_eV": 1.938, "least_direct_gap_eV": 1.938, "vacuum_rise_from_far_to_facing_side_eV": 0.748, "before_relaxing": {"symbols": ["S", "Mo", "Se"], "cell": [[3.1571, 0.0, 0.0], [-1.57855, 2.734129, 0.0], [0.0, 0.0, 17.374148]], "positions": [[-0.0, 1.822753, 7.0], [0.0, 0.0, 8.576602], [-0.0, 1.822753, 10.374148]]}, "relaxed": {"symbols": ["S", "Mo", "Se"], "cell": [[3.239897, 0.0, 0.0], [-1.619949, 2.805833, 0.0], [0.0, 0.0, 17.215508]], "positions": [[-0.0, 1.870555, 7.0], [-0.0, 0.0, 8.522285], [-0.0, 1.870555, 10.215508]]}}, "second": {"name": "Mo0.75W0.25Te2", "formula": "Mo3WTe8", "structure_type": "trigonal prisms, with the metals ordered in a 2×2 cell", "edges_against_the_facing_vacuum_eV": {"r2SCAN": {"valence": -4.986, "conduction": -3.826}, "HSE06": {"valence": -5.167, "conduction": -3.675}, "HSE06_with_spin_orbit_shift": {"valence": -5.002, "conduction": -3.675}}, "edges_in_this_cell's_zone": ["K", "K"], "gap_eV": 1.328, "least_direct_gap_eV": 1.328, "vacuum_rise_from_far_to_facing_side_eV": 0.0, "before_relaxing": {"symbols": ["Te", "Mo", "Te", "Te", "Mo", "Te", "Te", "Mo", "Te", "Te", "W", "Te"], "cell": [[7.1788, 0.0, 0.0], [-3.5894, 6.217023, 0.0], [0.0, 0.0, 17.58497]], "positions": [[0.0, 2.072341, 7.0], [0.0, 0.0, 8.792485], [0.0, 2.072341, 10.58497], [-1.7947, 5.180853, 7.0], [-1.7947, 3.108512, 8.792485], [-1.7947, 5.180853, 10.58497], [3.5894, 2.072341, 7.0], [3.5894, 0.0, 8.792485], [3.5894, 2.072341, 10.58497], [1.7947, 5.180853, 7.0], [1.7947, 3.108512, 8.792485], [1.7947, 5.180853, 10.58497]]}, "relaxed": {"symbols": ["Te", "Mo", "Te", "Te", "Mo", "Te", "Te", "Mo", "Te", "Te", "W", "Te"], "cell": [[7.085791, 0.0, 0.0], [-3.542896, 6.136475, 0.0], [0.0, 0.0, 17.594649]], "positions": [[-0.000804, 2.045028, 7.001864], [-3.540286, 6.134969, 8.797324], [-0.000804, 2.045028, 10.592785], [-1.771448, 5.113729, 7.0], [-1.771448, 3.071251, 8.797324], [-1.771448, 5.113729, 10.594649], [3.543699, 2.045028, 7.001864], [-0.00261, 6.134969, 8.797324], [3.543699, 2.045028, 10.592785], [1.771448, 5.114657, 7.001864], [1.771448, 3.068238, 8.797324], [1.771448, 5.114657, 10.592785]]}}, "alignment": "type II, with electrons in MoSeS and holes in Mo₀.₇₅W₀.₂₅Te₂, 0.74 eV apart", "barriers_from_first_into_second_eV": {"electron": 0.588, "hole": -1.198}, "stack": {"principal_strains": [[0.0017, 0.0017], [-0.0017, -0.0017]], "spacing_A": 3.61, "rigid_binding_meV_per_A2": 17.64, "rise_of_second_sheet_by_the_dipole_eV": -0.153, "before_relaxing": {"symbols": ["S", "Mo", "Se", "S", "Mo", "Se", "S", "Mo", "Se", "S", "Mo", "Se", "S", "Mo", "Se", "S", "Mo", "Se", "S", "Mo", "Se", "S", "Mo", "Se", "S", "Mo", "Se", "S", "Mo", "Se", "S", "Mo", "Se", "S", "Mo", "Se", "S", "Mo", "Se", "S", "Mo", "Se", "S", "Mo", "Se", "S", "Mo", "Se", "S", "Mo", "Se", "S", "Mo", "Se", "S", "Mo", "Se", "Te", "Mo", "Te", "Te", "Mo", "Te", "Te", "Mo", "Te", "Te", "W", "Te", "Te", "Mo", "Te", "Te", "Mo", "Te", "Te", "Mo", "Te", "Te", "W", "Te", "Te", "Mo", "Te", "Te", "Mo", "Te", "Te", "Mo", "Te", "Te", "W", "Te", "Te", "Mo", "Te", "Te", "Mo", "Te", "Te", "Mo", "Te", "Te", "W", "Te"], "cell": [[14.147004, 0.0, 0.0], [-7.073501, 12.251665, 0.0], [0.0, 0.0, 24.302157]], "positions": [[9.30724, 1.074708, 10.215508], [11.168688, 1.289649, 8.693223], [9.30724, 1.074708, 7.0], [8.934951, 4.29883, 10.215508], [10.796398, 4.513771, 8.693223], [8.934951, 4.29883, 7.0], [6.328923, 2.364357, 10.215508], [8.190371, 2.579298, 8.693223], [6.328923, 2.364357, 7.0], [3.722896, 0.429883, 10.215508], [5.584344, 0.644824, 8.693223], [3.722896, 0.429883, 7.0], [5.956634, 5.588479, 10.215508], [7.818082, 5.80342, 8.693223], [5.956634, 5.588479, 7.0], [3.350607, 3.654006, 10.215508], [5.212055, 3.868947, 8.693223], [3.350607, 3.654006, 7.0], [0.74458, 1.719532, 10.215508], [2.606027, 1.934473, 8.693223], [0.74458, 1.719532, 7.0], [5.212056, 12.036724, 10.215508], [0.0, 0.0, 8.693223], [5.212056, 12.036724, 7.0], [5.584345, 8.812601, 10.215508], [7.445793, 9.027543, 8.693223], [5.584345, 8.812601, 7.0], [2.978318, 6.878128, 10.215508], [4.839765, 7.093069, 8.693223], [2.978318, 6.878128, 7.0], [0.37229, 4.943655, 10.215508], [2.233738, 5.158596, 8.693223], [0.37229, 4.943655, 7.0], [11.913267, 3.009181, 10.215508], [-0.372289, 3.224122, 8.693223], [11.913267, 3.009181, 7.0], [2.606028, 10.10225, 10.215508], [4.467476, 10.317192, 8.693223], [2.606028, 10.10225, 7.0], [1e-06, 8.167777, 10.215508], [1.861449, 8.382718, 8.693223], [1e-06, 8.167777, 7.0], [-2.606026, 6.233304, 10.215508], [-0.744578, 6.448245, 8.693223], [-2.606026, 6.233304, 7.0], [-0.372288, 11.391899, 10.215508], [1.48916, 11.60684, 8.693223], [-0.372288, 11.391899, 7.0], [-2.978315, 9.457426, 10.215508], [-1.116868, 9.672367, 8.693223], [-2.978315, 9.457426, 7.0], [8.562661, 7.522953, 10.215508], [-3.722895, 7.737894, 8.693223], [8.562661, 7.522953, 7.0], [-5.956632, 10.747075, 10.215508], [-4.095184, 10.962016, 8.693223], [-5.956632, 10.747075, 7.0], [-1.458375, 5.275787, 17.300293], [3.844147, 6.294328, 15.504833], [-1.458375, 5.275787, 13.709372], [2.078376, 5.27486, 17.302157], [0.312606, 6.294328, 15.504833], [2.078376, 5.27486, 13.707508], [10.919451, 2.211481, 17.300293], [2.078376, 3.235924, 15.504833], [10.919451, 2.211481, 13.709372], [0.310802, 2.21148, 17.300293], [-1.458375, 3.232916, 15.504833], [0.310802, 2.21148, 13.709372], [5.615127, 5.275787, 17.300293], [10.917649, 6.294328, 15.504833], [5.615127, 5.275787, 13.709372], [9.151878, 5.27486, 17.302157], [7.386108, 6.294328, 15.504833], [9.151878, 5.27486, 13.707508], [3.845949, 2.211481, 17.300293], [9.151878, 3.235924, 15.504833], [3.845949, 2.211481, 13.709372], [7.384304, 2.21148, 17.300293], [5.615127, 3.232916, 15.504833], [7.384304, 2.21148, 13.709372], [-4.995125, 11.401619, 17.300293], [0.307397, 12.42016, 15.504833], [-4.995125, 11.401619, 13.709372], [-1.458375, 11.400693, 17.302157], [-3.224144, 12.420161, 15.504833], [-1.458375, 11.400693, 13.707508], [7.382701, 8.337313, 17.300293], [-1.458374, 9.361756, 15.504833], [7.382701, 8.337313, 13.709372], [-3.225948, 8.337313, 17.300293], [-4.995125, 9.358748, 15.504833], [-3.225948, 8.337313, 13.709372], [2.078377, 11.401619, 17.300293], [7.380899, 12.42016, 15.504833], [2.078377, 11.401619, 13.709372], [5.615127, 11.400693, 17.302157], [3.849358, 12.420161, 15.504833], [5.615127, 11.400693, 13.707508], [0.309199, 8.337313, 17.300293], [5.615128, 9.361756, 15.504833], [0.309199, 8.337313, 13.709372], [3.847554, 8.337313, 17.300293], [2.078377, 9.358748, 15.504833], [3.847554, 8.337313, 13.709372]]}, "relaxed": {"symbols": ["S", "Mo", "Se", "S", "Mo", "Se", "S", "Mo", "Se", "S", "Mo", "Se", "S", "Mo", "Se", "S", "Mo", "Se", "S", "Mo", "Se", "S", "Mo", "Se", "S", "Mo", "Se", "S", "Mo", "Se", "S", "Mo", "Se", "S", "Mo", "Se", "S", "Mo", "Se", "S", "Mo", "Se", "S", "Mo", "Se", "S", "Mo", "Se", "S", "Mo", "Se", "S", "Mo", "Se", "S", "Mo", "Se", "Te", "Mo", "Te", "Te", "Mo", "Te", "Te", "Mo", "Te", "Te", "W", "Te", "Te", "Mo", "Te", "Te", "Mo", "Te", "Te", "Mo", "Te", "Te", "W", "Te", "Te", "Mo", "Te", "Te", "Mo", "Te", "Te", "Mo", "Te", "Te", "W", "Te", "Te", "Mo", "Te", "Te", "Mo", "Te", "Te", "Mo", "Te", "Te", "W", "Te"], "cell": [[14.147004, 0.0, 0.0], [-7.073501, 12.251665, 0.0], [0.0, 0.0, 24.424166]], "positions": [[9.307259, 1.075319, 10.218951], [11.167886, 1.29235, 8.6924], [9.307414, 1.074738, 7.002255], [8.93355, 4.291617, 10.212226], [10.796415, 4.513921, 8.694277], [8.935052, 4.298442, 7.001233], [6.323175, 2.365586, 10.213311], [8.188617, 2.57751, 8.692534], [6.328411, 2.364262, 7.001341], [3.724405, 0.428801, 10.22035], [5.584258, 0.644212, 8.694033], [3.722831, 0.429951, 7.002547], [5.960532, 5.592019, 10.204185], [7.820382, 5.802782, 8.691722], [5.956822, 5.588725, 7.000262], [3.349131, 3.656752, 10.21748], [5.21097, 3.870141, 8.692013], [3.350541, 3.653944, 7.002297], [0.749065, 1.714997, 10.206935], [2.608165, 1.934037, 8.693274], [0.744672, 1.719611, 7.000887], [5.208632, 12.043073, 10.20835], [-0.000665, -0.001096, 8.691273], [5.2116, 12.036342, 7.00104], [5.585789, 8.812511, 10.219479], [7.445373, 9.02595, 8.693191], [5.584343, 8.81288, 7.00237], [2.976755, 6.876205, 10.217963], [4.839503, 7.094506, 8.693217], [2.978744, 6.878431, 7.001939], [0.372383, 4.943786, 10.217978], [2.23321, 5.158875, 8.693266], [0.37194, 4.943554, 7.0022], [11.915889, 3.012095, 10.21628], [-0.370999, 3.223987, 8.693244], [11.913559, 3.009494, 7.001905], [2.60591, 10.098797, 10.216679], [4.46744, 10.317132, 8.694376], [2.606486, 10.101639, 7.00226], [-0.004176, 8.164942, 10.203618], [1.861302, 8.381417, 8.692608], [-0.000183, 8.167581, 7.0], [-2.608893, 6.23664, 10.217687], [-0.746235, 6.446965, 8.692371], [-2.606322, 6.232802, 7.002073], [-0.365465, 11.391584, 10.212796], [1.491364, 11.60651, 8.692827], [-0.372275, 11.392287, 7.00133], [-2.977204, 9.462248, 10.21373], [-1.116434, 9.673494, 8.69137], [-2.978154, 9.458093, 7.001698], [8.565401, 7.52213, 10.216878], [-3.722475, 7.739304, 8.693254], [8.562975, 7.522934, 7.002165], [-5.961516, 10.743159, 10.214128], [-4.096195, 10.962915, 8.693915], [-5.956422, 10.746933, 7.001601], [-1.458071, 5.276509, 17.421811], [3.84162, 6.294943, 15.624353], [-1.458285, 5.274746, 13.821775], [2.078236, 5.274729, 17.423909], [0.313929, 6.292145, 15.623778], [2.079544, 5.27486, 13.817866], [10.918489, 2.210789, 17.421663], [2.079491, 3.237484, 15.623269], [10.917094, 2.209656, 13.823006], [0.311341, 2.211309, 17.42169], [-1.460952, 3.233657, 15.624551], [0.3072, 2.215658, 13.829562], [5.615007, 5.276331, 17.421626], [-3.228566, 6.293635, 15.625457], [5.611635, 5.27323, 13.831865], [9.151495, 5.275078, 17.424126], [7.386658, 6.295696, 15.623949], [9.154169, 5.280017, 13.82367], [3.845149, 2.211647, 17.421846], [9.152785, 3.237198, 15.624128], [3.846668, 2.208453, 13.821687], [7.385113, 2.211086, 17.421642], [5.615434, 3.229978, 15.624044], [7.389677, 2.211292, 13.824777], [-4.995466, 11.401913, 17.421573], [7.380134, 0.168065, 15.623394], [-4.989856, 11.405635, 13.82398], [-1.458238, 11.400489, 17.424166], [3.849672, 0.169169, 15.626196], [-1.464483, 11.401685, 13.822611], [7.382516, 8.337054, 17.421602], [-1.460111, 9.362384, 15.62417], [7.379248, 8.339323, 13.821632], [-3.225738, 8.337272, 17.42161], [-4.995182, 9.358495, 15.621629], [-3.226294, 8.331179, 13.823734], [2.078203, 11.402695, 17.421479], [0.308178, 0.168148, 15.624143], [2.076739, 11.403609, 13.821835], [5.615176, 11.400923, 17.424079], [10.922705, 0.1677, 15.623368], [5.617973, 11.394697, 13.826632], [0.308496, 8.337042, 17.421728], [5.61498, 9.36044, 15.625713], [0.312467, 8.339005, 13.832829], [3.847869, 8.336883, 17.422012], [2.080727, 9.360427, 15.624354], [3.848558, 8.338512, 13.821026]]}}, "run_times": ["r²SCAN+rVV10 relaxation of a free sheet in VASP, on 10×10 k-points (3 atoms): 259 s on 16 vCPUs (AMD EPYC).", "r²SCAN and HSE06 bands of a free sheet in VASP, on 18×18 k-points (3 atoms): 279 s on 16 vCPUs (Intel Xeon).", "r²SCAN bands of a free sheet with spin–orbit coupling in VASP, on 36×36 k-points (3 atoms): 435 s on 16 vCPUs (Intel Xeon).", "r²SCAN+rVV10 relaxation of a free sheet in VASP, on 5×5 k-points (12 atoms): 1,678 s on 16 vCPUs (AMD EPYC).", "r²SCAN and HSE06 bands of a free sheet in VASP, on 6×6 k-points (12 atoms): 240 s on 60 vCPUs (AMD EPYC).", "r²SCAN bands of a free sheet with spin–orbit coupling in VASP, on 6×6 k-points (12 atoms): 184 s on 60 vCPUs (Intel Xeon).", "r²SCAN+rVV10 search for the stack's spacing in VASP, on 2×2 k-points (105 atoms): 3,472 s on 60 vCPUs (Intel Xeon).", "r²SCAN+rVV10 relaxation of the stack in VASP, on 2×2 k-points (105 atoms): 3,103 s on 60 vCPUs (Intel Xeon).", "r²SCAN+rVV10 energy and dipole of the stack in VASP, on 2×2 k-points (105 atoms): 2,190 s on 60 vCPUs (AMD EPYC).", "r²SCAN+rVV10 energy and dipole of the stack's lower sheet in VASP, on 2×2 k-points (57 atoms): 943 s on 60 vCPUs (Intel Xeon).", "r²SCAN+rVV10 energy and dipole of the stack's upper sheet in VASP, on 2×2 k-points (48 atoms): 1,074 s on 60 vCPUs (AMD EPYC)."]}